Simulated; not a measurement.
{"title": "Selective deposition: H₂ [hydrogen] on what Ru(acac)₂(CO)₂ [bis(acetylacetonato)dicarbonylruthenium] leaves on amorphous Al₂O₃ with 7.2 OH per nm²", "notation": "A star marks what is bound to the surface. acac is acetylacetonato and CO is carbonyl. Where an atom is called the face's, it may be the fragment's.", "series": [{"series": "Selective deposition: H₂ [hydrogen] on what Ru(acac)₂(CO)₂ [bis(acetylacetonato)dicarbonylruthenium] leaves on each surface", "what_changes": "the surface"}, {"series": "Selective deposition: H₂ [hydrogen] on what each precursor leaves on amorphous Al₂O₃ with 7.2 OH per nm²", "what_changes": "the precursor"}, {"series": "Selective deposition: each co-reactant on what Ru(acac)₂(CO)₂ [bis(acetylacetonato)dicarbonylruthenium] leaves on amorphous Al₂O₃ with 7.2 OH per nm²", "what_changes": "the co-reactant"}], "method": {"slab": "The slab was cut from a glass that the learned potential PET-MAD-S 1.6 quenched from the melt, and that r²SCAN+rVV10 relaxed to zero stress. Its lower part is held, and carries three split water molecules. That potential placed the water, and annealed the slab, and r²SCAN+rVV10 then chose among several forms. The cell holds 2 copies of that patch, and the counts and areas in its description are for one. It carries the product of the fastest first reaction that was found, O–H* + Ru(acac)₂(CO)₂ → O–Ru(acac)(CO)₂* + Hacac. For this record DFT relaxed all but the 104 held atoms of the slab's 240 (Al₇₂RuC₇H₃₄O₁₂₆), in a periodic cell of 14.95 by 14.84 Å at 92° (2.22 nm²) that is 30 Å high.", "dft": "Plane-wave PAW DFT in our DFT code, with a cutoff of 540 eV (around which the plane waves fade out), the Γ point alone, Gaussian smearing of 0.01 eV and a dipole correction. Each gas is one molecule in a box, at the same cutoff. Structures were converged on r²SCAN+rVV10's own forces, to 0.03 eV/Å unless a doubt says otherwise, by our optimiser, in which a learned potential only chooses the next point. Each energy is then a single point with a search for lower electronic states, magnetic ones included. The values in HSE06-D3(BJ), optB88-vdW, rev-vdW-DF2 and ωB97M-V are such single points on r²SCAN+rVV10's structures, and not those methods' own minima or saddles. VASP 6.6.1 repeated r²SCAN+rVV10's single points, with its own PAW datasets and a cutoff of 600 eV.", "search_for_poses": "The bound state is the lowest unreacted one that the searches for reactions met, so only places near the reacting sites were tried.", "search_for_reactions": "The sorts of reaction were chosen by rule, from the molecule's groups and the face's sites. Each was searched with the potential PET-MAD (PET-MAD-S 1.6, learned from r²SCAN without spin), with D3(BJ) added, from many docked starts at a few sites of each kind, by climbing from half-made bonds and by driving them. A second search with a learned potential proposed further paths. DFT followed the likeliest paths of the likeliest sorts, going by their tops and by how firmly their products are held. A product is its own path's, and a lower one may lie at another site. A saddle has a negative curvature in DFT, and was followed down on both sides. No barrier was searched for between the gas, the bound state and a path's own start. A lower path, or another reaction altogether, may exist.", "warnings": "The optimiser's points go through the program's interface for dynamics, which can warn of a trajectory's energy whenever the search jumps to an unrelated structure. A real change of electronic state at a given structure shows against its single point, and is then listed as a doubt.", "states": "All of these are r²SCAN+rVV10's, unless a key names another method. An atom's number is its place in the cell, and a bonded neighbour is any atom within about 1.3 times the sum of the covalent radii, which at a saddle can be a mere contact. Energies count from the surface before the step, with any arriving gas far away. An imaginary wavenumber is from DFT's curvature along a direction that the optimiser's model gave, so its size is a lower limit. A slab's gap and edges are those of the whole thin slab at its k-points, surface states and underside included, so they aren't the material's own. Where a molecule has no bound empty level, its LUMO is a state of its box. The dipole is the whole cell's, and is positive where its positive end is on top. Lists of vibrations hold the other atoms still, and so can give a smaller imaginary one. Positions are those of the molecule and the atoms that hold it, with the vacuum along +z."}, "known_errors": ["This method's transition states missed our check against measurements: r²SCAN+rVV10 put 18 of 19, mostly of small molecules on silicon and metals, lower against the gas than experiments do, and was off by 0.38 eV on average (76% of their mean size, or 3.7 decades in a rate at 250 °C), and rev-vdW-DF2 by 0.30 eV (59%). A second check judged r²SCAN+rVV10's mean errors by pass marks that we fixed beforehand. Its measurements are mostly of small molecules, and its desorptions mostly of weakly bound ones, near 200 K. The 55 free-energy barriers to desorption from metals were 22% off, mostly too high, which passes, but is no better than guessing one value for all (rev-vdW-DF2 was 30% off, mostly too low, and misses). Without Au and Ag r²SCAN+rVV10's error is 32%, which would miss. The 31 on bare oxides and graphite were 18% off, which passes (rev-vdW-DF2 was 29% off, and misses). The 20 prefactors of desorption were 1.5 decades off, mostly too high, which only just passes, but is no better than guessing one value for all. The 16 free-energy barriers to a first reaction on metals were 26% off, mostly too low, which misses (rev-vdW-DF2 was 26% off, mostly too low, and misses). The 14 free-energy barriers to a layer's decomposition on metals were 51% off, mostly too high, which misses, and is no better than guessing one value for all (rev-vdW-DF2 was 50% off, and misses). The worst was four times too high, in a perfect layer that left its fragments no free site, and 3 more layers gave no value. The 10 chances that a precursor reacts at a collision were 4.2 decades off, too high in 8, which misses, and is no better than guessing one value for all (rev-vdW-DF2 was 4.0 decades off, too high in 8, and misses). About half of those references are our estimates from the dose that saturates a face, whereas the calculation is for its best site. The 12 chances that H₂ or CH₄ reacts at a collision with a metal were 1.6 decades off, too high in 12, which passes (rev-vdW-DF2 was 1.0 decades off, too high in 10, and passes). The 43 full layers' densities were 27% off, which misses. On metals the outcome was right for 42 of 43 molecules that react on heating, and 18 of 27 that leave whole, which misses. Another 5 of its slowest cases hadn't ended. No rate was checked for a precursor of Mo, Ru or Hf, on a native oxide, or for any precursor on a layer.", "In r²SCAN+rVV10, 39 bound states moved by 0.02 eV on average (1% of the binding), and by 0.2 eV at most. The tops of 34 fastest reactions moved by 0.11 eV (11% of the barrier): four were lower by 0.1 to 0.5 eV, and three were higher, the worst by 0.8 and 1.2 eV. Once a slower reaction's top fell by 0.5 eV, which made it the fastest. Both searches share their potentials and their rules for sites, so they can miss the same path.", "Outside the rates, energies are electronic ones, extrapolated to no smearing, with no zero-point, thermal or entropy terms and no spin–orbit coupling. They hold for this slab and coverage, and the slab's size wasn't varied for this case.", "The face is one ideal slab, without steps, defects or impurities other than any that its description names, and it carries one such molecule in each cell.", "These are calculated steps on ideal slabs, and no forecast of whether or where a film grows, even where the methods agree. A rule that we built on such steps called 22 of 50 published cases of selective deposition rightly (44%), where always saying “no selectivity” gets 25.", "The Al₂O₃ slab isn't in its lowest form. The values here count from the slab as it was prepared, unless they say otherwise."], "doubts": ["This is one patch of 1.1 nm² of one glass, whose sites differ from each other and from other patches'.", "Some of these results are doubtful; see the notes after them."], "binding": {"value": {"quantity": "adsorption energy, which is negative where it binds. With its sign turned it's the barrier to desorption, if none lies in the way of adsorption", "eV": {"r²SCAN+rVV10": -0.78, "HSE06-D3(BJ)": -0.71, "optB88-vdW": -0.62, "rev-vdW-DF2": -0.65, "ωB97M-V": -0.91, "r²SCAN+rVV10 in VASP": -0.78}, "agreement": "The slab's 5 methods with dispersion agree on the sign, and span 0.29 eV, or 37% of r²SCAN+rVV10's value."}, "held_by": "2 bonds between its H and the face's Ru", "shortest_distances_Å": {"its H to the face's Ru": 1.77}, "its_most_stretched_bond": "H–H, by 13%", "states": {"the surface alone": {"bonded_neighbours_Å": {"Ru222": "C239 1.81, C237 1.85, O205 1.96, O225 2.07, O229 2.07"}, "bader_charges_e": {"Ru222": 1.35}, "gap_eV": {"r²SCAN+rVV10": 2.39, "HSE06-D3(BJ)": 3.56}, "band_edges_from_the_vacuum_eV": {"r²SCAN+rVV10": {"highest_filled": -6.04, "lowest_empty": -3.65}, "HSE06-D3(BJ)": {"highest_filled": -6.65, "lowest_empty": -3.09}}, "dipole_e_Å": -0.57}, "the free molecule": {"bonded_neighbours_Å": {"H241": "H242 0.74", "H242": "H241 0.74"}, "bader_charges_e": {"H241": 0.0, "H242": 0.0}, "homo_lumo_gap_eV": {"r²SCAN+rVV10": 10.91, "HSE06-D3(BJ)": 11.49}}, "the bound molecule": {"bonded_neighbours_Å": {"Ru222": "H241 1.77, H242 1.77, C237 1.86, C239 1.89, O205 2.01, O225 2.08, O229 2.10", "H241": "H242 0.84, Ru222 1.77", "H242": "H241 0.84, Ru222 1.77"}, "bader_charges_e": {"Ru222": 1.32, "H241": 0.03, "H242": 0.0, "sum over the atoms from the gas": 0.03}, "gap_eV": {"r²SCAN+rVV10": 3.61, "HSE06-D3(BJ)": 4.57}, "dipole_e_Å": 0.01}}, "vibrations": {"method": "r²SCAN+rVV10, harmonic, with imaginary wavenumbers written as negative", "moving_atoms": "H2", "zero_point_energy_less_the_reactants_eV": 0.17, "wavenumbers_per_cm": [3117, 1673, 1004, 590, 564, 290]}, "positions_Å": "O205 7.46 9.55 16.79; Ru222 6.85 8.47 18.37; O225 7.04 10.27 19.40; O229 4.89 9.02 17.87; C237 8.56 8.04 18.97; C239 6.68 6.87 17.38; H241 6.01 7.41 19.51; H242 6.28 8.04 19.99"}, "notes_on_the_binding": ["HSE06-D3(BJ)'s values are less sure, since the program warned of the surface alone (dispersion reference change)."], "reactions": [{"sort": "transfer of its hydrogen to the fragment's acac", "equation": "Ru(acac)(CO)₂* + H₂ → RuH(CO)₂* + Hacac", "reacting_bonds": {"where_the_path's_search_began": "at the grafted Ru, with the molecule's hydrogen going straight to the acac", "bonds_to_form": ["H242–O225", "Ru222–H241"], "bonds_to_break": ["H241–H242"], "bonds_free_to_break_or_stay": ["Ru222–O225", "Ru222–O229"]}, "outcome": "One saddle was found on the path. The product has a lower form, which a learned potential found and DFT relaxed, and the way to it wasn't calculated.", "values": [{"quantity": "barrier, from the bound molecule to the highest saddle", "eV": {"r²SCAN+rVV10": 0.99, "HSE06-D3(BJ)": 0.97, "optB88-vdW": 0.99, "rev-vdW-DF2": 0.92, "ωB97M-V": 1.13, "r²SCAN+rVV10 in VASP": 0.99}, "agreement": "The slab's 5 methods with dispersion span 0.21 eV, or 21% of r²SCAN+rVV10's value."}, {"quantity": "energy of the highest saddle, from the reactants apart", "eV": {"r²SCAN+rVV10": 0.21, "HSE06-D3(BJ)": 0.26, "optB88-vdW": 0.37, "rev-vdW-DF2": 0.27, "ωB97M-V": 0.23, "r²SCAN+rVV10 in VASP": 0.21}, "agreement": "The slab's 5 methods with dispersion agree on the sign, and span 0.16 eV, or 76% of r²SCAN+rVV10's value."}, {"quantity": "reaction energy with all the products on the surface, from the reactants apart", "eV": {"r²SCAN+rVV10": -0.59, "HSE06-D3(BJ)": -0.79, "optB88-vdW": -0.43, "rev-vdW-DF2": -0.52, "ωB97M-V": -0.69, "r²SCAN+rVV10 in VASP": -0.59}, "agreement": "The slab's 5 methods with dispersion agree on the sign, and span 0.36 eV, or 61% of r²SCAN+rVV10's value."}, {"quantity": "reaction energy with the by-product in the gas, from the reactants apart", "eV": {"r²SCAN+rVV10": 0.37, "HSE06-D3(BJ)": 0.2, "optB88-vdW": 0.6, "rev-vdW-DF2": 0.33, "ωB97M-V": 0.41, "r²SCAN+rVV10 in VASP": 0.37}, "agreement": "The slab's 5 methods with dispersion agree on the sign, and span 0.40 eV, or 108% of r²SCAN+rVV10's value."}, {"quantity": "the same, with the product in its settled form", "eV": {"r²SCAN+rVV10": 0.23, "HSE06-D3(BJ)": 0.03, "optB88-vdW": 0.48, "rev-vdW-DF2": 0.18, "ωB97M-V": 0.18, "r²SCAN+rVV10 in VASP": 0.24}, "agreement": "The slab's 5 methods with dispersion agree on the sign, and span 0.45 eV, or 196% of r²SCAN+rVV10's value."}, {"quantity": "desorption energy of the by-product, which includes the surface's relaxation afterwards, with no barrier searched for", "eV": {"r²SCAN+rVV10": 0.96, "HSE06-D3(BJ)": 0.99, "optB88-vdW": 1.03, "rev-vdW-DF2": 0.85, "ωB97M-V": 1.1, "r²SCAN+rVV10 in VASP": 0.97}, "agreement": "The slab's 5 methods with dispersion agree on the sign, and span 0.25 eV, or 26% of r²SCAN+rVV10's value."}], "notes": ["HSE06-D3(BJ)'s values are less sure, since the program warned of the surface before the step (dispersion reference change)."], "states": [{"state": "the path's start", "is": "a minimum", "energy_eV": -0.78, "lengths_Å": {"H242–O225": 2.43, "Ru222–H241": 1.77, "H241–H242": 0.84, "Ru222–O225": 2.08, "Ru222–O229": 2.1}, "bonded_neighbours_Å": {"Ru222": "H241 1.77, H242 1.77, C237 1.86, C239 1.89, O205 2.01, O225 2.08, O229 2.10", "O225": "C224 1.27, Ru222 2.08", "O229": "C227 1.29, Ru222 2.10", "H241": "H242 0.84, Ru222 1.77", "H242": "H241 0.84, Ru222 1.77"}, "bader_charges_e": {"Ru222": 1.32, "O225": -1.18, "O229": -1.22, "H241": 0.03, "H242": 0.0, "sum over the atoms from the gas": 0.03}, "gap_eV": {"r²SCAN+rVV10": 3.61, "HSE06-D3(BJ)": 4.57}, "dipole_e_Å": 0.01, "other_bonds_since_the_reactants": "Ru222–H242 formed"}, {"state": "the saddle", "is": "a saddle", "energy_eV": 0.21, "lengths_Å": {"H242–O225": 1.25, "Ru222–H241": 1.7, "H241–H242": 1.11, "Ru222–O225": 2.3, "Ru222–O229": 2.13}, "angles_deg": {"H241–H242–O225": 163, "Ru222–O225–H242": 51, "H242–H241–Ru222": 76, "O225–Ru222–H241": 70, "O229–Ru222–H241": 86}, "imaginary_wavenumber_per_cm": 1109, "bonded_neighbours_Å": {"Ru222": "H241 1.70, H242 1.79, C239 1.83, C237 1.84, O205 2.04, O229 2.13, O225 2.30", "O225": "H242 1.25, C224 1.32, Ru222 2.30", "O229": "C227 1.27, Ru222 2.13", "H241": "Ru222 1.70", "H242": "O225 1.25, Ru222 1.79"}, "bader_charges_e": {"Ru222": 1.2, "O225": -1.16, "O229": -1.22, "H241": -0.24, "H242": 0.4}, "gap_eV": {"r²SCAN+rVV10": 2.78, "HSE06-D3(BJ)": 3.85}, "dipole_e_Å": -0.04}, {"state": "the path's end", "is": "a minimum", "energy_eV": -0.59, "lengths_Å": {"H242–O225": 1.05, "Ru222–H241": 1.54, "H241–H242": 2.47, "Ru222–O225": 3.25, "Ru222–O229": 2.13}, "bonded_neighbours_Å": {"Ru222": "H241 1.54, C237 1.83, C239 1.84, O205 2.07, O229 2.13", "O225": "H242 1.05, C224 1.30", "O229": "C227 1.27, Ru222 2.13", "H241": "Ru222 1.54", "H242": "O225 1.05"}, "bader_charges_e": {"Ru222": 1.02, "O225": -1.23, "O229": -1.23, "H241": -0.05, "H242": 0.66}, "gap_eV": {"r²SCAN+rVV10": 3.37, "HSE06-D3(BJ)": 4.4}, "dipole_e_Å": -0.48}, {"state": "the surface after the step", "is": "a minimum", "lengths_Å": {"Ru222–H241": 1.57}, "bonded_neighbours_Å": {"Ru222": "H241 1.57, C239 1.82, C237 1.82, O205 1.96", "H241": "Ru222 1.57"}, "bader_charges_e": {"Ru222": 1.04, "H241": -0.14}, "gap_eV": {"r²SCAN+rVV10": 3.29, "HSE06-D3(BJ)": 4.43}, "band_edges_from_the_vacuum_eV": {"r²SCAN+rVV10": {"highest_filled": -6.12, "lowest_empty": -2.83}, "HSE06-D3(BJ)": {"highest_filled": -6.77, "lowest_empty": -2.35}}, "dipole_e_Å": -0.7}, {"state": "the leaving gas", "is": "a molecule of C₅H₈O₂", "lengths_Å": {"H242–O225": 1.03}, "bonded_neighbours_Å": {"O225": "H242 1.03, C224 1.31", "O229": "C227 1.25", "H242": "O225 1.03"}, "bader_charges_e": {"O225": -1.2, "O229": -1.2, "H242": 0.64}, "homo_lumo_gap_eV": {"r²SCAN+rVV10": 4.08, "HSE06-D3(BJ)": 4.96}}, {"state": "the settled product", "bonded_neighbours_Å": {"Ru222": "H241 1.55, C237 1.82, C239 1.85, O205 2.02, O211 2.27", "H241": "Ru222 1.55"}, "bader_charges_e": {"Ru222": 1.0, "H241": -0.07}, "gap_eV": {"r²SCAN+rVV10": 3.26, "HSE06-D3(BJ)": 4.3}, "dipole_e_Å": -0.69}], "vibrations_at_its_top": {"method": "r²SCAN+rVV10, harmonic, with imaginary wavenumbers written as negative", "moving_atoms": "C5H10O2", "zero_point_energy_less_the_reactants_eV": 0.11, "wavenumbers_per_cm": [3484, 3177, 3143, 3132, 3090, 3073, 3028, 3012, 1903, 1643, 1619, 1550, 1483, 1461, 1459, 1443, 1420, 1387, 1371, 1283, 1210, 1130, 1088, 1049, 1039, 1026, 1017, 957, 935, 902, 841, 734, 684, 650, 571, 559, 548, 423, 407, 267, 240, 212, 184, 165, 147, 141, 119, 95, 64, 35, -1104]}, "positions_Å": {"the saddle": "O205 7.44 9.56 16.78; Ru222 6.89 8.61 18.48; C223 6.18 12.72 20.22; C224 5.82 11.39 19.64; O225 6.79 10.51 19.78; C226 4.60 11.19 19.06; C227 4.17 10.07 18.28; C228 2.75 10.08 17.82; O229 4.90 9.10 17.93; H230 6.44 12.61 21.27; H231 7.08 13.09 19.71; H232 5.38 13.44 20.11; H233 3.89 12.00 19.11; H234 2.53 11.02 17.30; H235 2.54 9.22 17.19; H236 2.09 10.06 18.69; C237 8.59 8.21 19.07; C239 6.64 6.86 17.98; H241 6.24 8.25 20.01; H242 6.42 9.34 20.05", "the surface after the step": "O205 7.66 9.19 16.85; Ru222 7.06 7.54 17.73; C237 6.95 7.02 19.47; C239 6.28 5.93 17.44; H241 5.69 8.27 17.95"}}], "rates": {"about": "Rates are by transition-state theory, from each named method's energies on r²SCAN+rVV10's structures, with a value for each temperature. The spread is the range of the methods' logarithms. rev-vdW-DF2 and optB88-vdW are close kin, so their agreement shows little. Gases are ideal, with their translation, rigid rotation, symmetry number and spin. Calculated vibrations are r²SCAN+rVV10's harmonic ones, of the whole molecule and of the surface's light atoms that it engages. A small imaginary one counts as real, and any under 50 cm⁻¹ is raised to that. Every site is taken to cover 0.2 nm², to match the calculated one, to ignore its neighbours and to trap each molecule that strikes it while it's empty. Desorption follows from that by detailed balance. “At once” marks a constant over kT/h, about 10¹³ s⁻¹, where this theory fails and no spread is given. A reaction's rate is how fast an unreacted site is converted for good, if that were its only reaction. A product can fall back until its by-product leaves, or until a further step uses it up, which is assumed to take a second. Only the time that a site spends unreacted is counted, so a rate can exceed that step's. The rate includes the wait for a molecule, so it can't exceed the collisions, and methods that all reach that limit may still differ on the barrier. Tunnelling, other conformers and a weakly bound molecule's free gliding are left out, so the spread isn't the whole error. These are single steps on an ideal face, and not rates of growth.", "celsius": [150, 250, 350, 450], "gas_pressure_Pa": 10, "log10_collisions_with_a_site_per_second": [5.3, 5.2, 5.2, 5.1], "the_whole_molecule": {"vibrations": "calculated", "entropy_of_adsorption_J_per_mol_K_at_250_C_and_1_bar": -123, "desorption": {"log10_prefactor_per_second_at_250_C": 15.4, "arrhenius_activation_energy_eV_at_250_C": {"r²SCAN+rVV10": 0.66, "rev-vdW-DF2": 0.53, "optB88-vdW": 0.5, "HSE06-D3(BJ)": 0.6, "ωB97M-V": 0.79}, "log10_rate_constant_per_second": {"r²SCAN+rVV10": [7.5, 9.0, 10.1, 10.8], "rev-vdW-DF2": [9.1, 10.3, 11.1, 11.7], "optB88-vdW": [9.5, 10.6, 11.4, 11.9], "HSE06-D3(BJ)": [8.3, 9.7, 10.6, 11.3], "ωB97M-V": [6.0, 7.8, 9.0, 9.9], "spread": [3.5, 2.8, 2.4, 2.0]}}, "log10_share_of_sites_taken_if_it_did_not_react": {"r²SCAN+rVV10": [-2.3, -3.8, -4.9, -5.7], "rev-vdW-DF2": [-3.8, -5.1, -6.0, -6.6], "optB88-vdW": [-4.2, -5.4, -6.2, -6.8], "HSE06-D3(BJ)": [-3.1, -4.5, -5.4, -6.1], "ωB97M-V": [-0.8, -2.6, -3.8, -4.8], "spread": [3.4, 2.8, 2.4, 2.0]}}, "reactions": [{"equation": "Ru(acac)(CO)₂* + H₂ → RuH(CO)₂* + Hacac", "vibrations": "calculated", "over_its_transition_state_from_the_bound_molecule": {"log10_prefactor_per_second_at_250_C": 12.8, "arrhenius_activation_energy_eV_at_250_C": {"r²SCAN+rVV10": 0.93, "rev-vdW-DF2": 0.86, "optB88-vdW": 0.92, "HSE06-D3(BJ)": 0.9, "ωB97M-V": 1.07}, "log10_rate_constant_per_second": {"r²SCAN+rVV10": [1.8, 3.9, 5.3, 6.3], "rev-vdW-DF2": [2.6, 4.5, 5.9, 6.8], "optB88-vdW": [1.8, 3.9, 5.3, 6.4], "HSE06-D3(BJ)": [2.0, 4.1, 5.5, 6.5], "ωB97M-V": [0.0, 2.5, 4.1, 5.3], "spread": [2.6, 2.0, 1.8, 1.5]}}, "log10_reverse_rate_constant_per_second": {"r²SCAN+rVV10": [4.5, 6.1, 7.2, 8.0], "rev-vdW-DF2": [4.5, 6.1, 7.2, 8.0], "optB88-vdW": [4.6, 6.2, 7.2, 8.0], "HSE06-D3(BJ)": [1.6, 3.7, 5.2, 6.3], "ωB97M-V": [3.1, 5.0, 6.3, 7.2], "spread": [3.0, 2.5, 2.0, 1.7]}, "desorption_of_its_by_product": {"log10_prefactor_per_second_at_250_C": 18.5, "arrhenius_activation_energy_eV_at_250_C": {"r²SCAN+rVV10": 0.88, "rev-vdW-DF2": 0.77, "optB88-vdW": 0.95, "HSE06-D3(BJ)": 0.9, "ωB97M-V": 1.01}, "log10_rate_constant_per_second": {"r²SCAN+rVV10": [8.0, 10.0, 11.4, 12.3], "rev-vdW-DF2": [9.3, 11.1, 12.2, 13.1], "optB88-vdW": [7.2, 9.3, 10.8, 11.8], "HSE06-D3(BJ)": [7.7, 9.8, 11.1, 12.1], "ωB97M-V": [6.4, 8.7, 10.3, 11.4], "spread": [2.9, 2.4, 1.9, 1.7]}}, "log10_chance_that_a_colliding_molecule_reacts_before_it_leaves": {"r²SCAN+rVV10": [-5.8, -5.2, -4.8, -4.5], "rev-vdW-DF2": [-6.5, -5.8, -5.3, -4.9], "optB88-vdW": [-7.6, -6.7, -6.0, -5.6], "HSE06-D3(BJ)": [-6.3, -5.6, -5.1, -4.8], "ωB97M-V": [-6.0, -5.3, -4.9, -4.6], "spread": [1.8, 1.5, 1.2, 1.1]}, "log10_rate_per_site_per_second": {"r²SCAN+rVV10": [-0.5, 0.0, 0.4, 0.7], "rev-vdW-DF2": [-1.3, -0.6, -0.1, 0.2], "optB88-vdW": [-2.4, -1.5, -0.9, -0.4], "HSE06-D3(BJ)": [-1.1, -0.4, 0.0, 0.4], "ωB97M-V": [-0.8, -0.1, 0.3, 0.6], "spread": [1.9, 1.5, 1.3, 1.1]}}]}, "notes_on_the_results": {"doubts": ["The fragment is taken as given. By r²SCAN+rVV10 at 250 °C and 10 Pa it forms at 10^-6.9 s⁻¹ for each site.", "D3's coefficients for Ru switch near these structures, by a step of about 0.10 eV for each such atom, so HSE06-D3(BJ)'s values are less sure."]}, "run_times": ["r²SCAN+rVV10 relaxation in our DFT code, with the learned potential PET-MAD choosing the steps, 6 runs (227 to 242 atoms): 157 to 421 s each on 16 vCPUs (AMD EPYC, Intel Xeon).", "r²SCAN+rVV10 single point in our DFT code, with a search for lower electronic states, 9 runs (227 to 242 atoms): 151 to 1,607 s each on 16 vCPUs (AMD EPYC, Intel Xeon).", "r²SCAN+rVV10 relaxation of a molecule in our DFT code, with the learned potential PET-MAD choosing the steps, 2 runs (2 to 15 atoms): 13 to 24 s each on 8 vCPUs (AMD EPYC).", "r²SCAN+rVV10 single point of a molecule in our DFT code, with a search for lower electronic states, 2 runs (2 to 15 atoms): 18 to 26 s each on 8 vCPUs (AMD EPYC).", "search for the step's paths with the learned potential PET-MAD and D3(BJ) (242 atoms): 18,331 s on 32 vCPUs (AMD EPYC).", "first guesses at the step's saddles with the learned potential PET-MAD and D3(BJ) (242 atoms): 790 s on 16 vCPUs (AMD EPYC).", "searches for saddles and their ends with a learned potential, and not DFT, 3 runs (242 atoms): 13 to 369 s each on one shared H100.", "checks of the proposed structures with the learned potential PET-MAD and D3(BJ) (242 atoms): 5,020 s on 8 vCPUs (AMD EPYC).", "r²SCAN+rVV10 search for saddles and their ends in our DFT code, with the learned potential PET-MAD choosing the steps (242 atoms): 1,441 s on 32 vCPUs (AMD EPYC).", "anneals by molecular dynamics, and relaxations with a learned potential, and not DFT (227 atoms): 22 s on one shared H100.", "rev-vdW-DF2 single point in our DFT code, with a search for lower electronic states, 2 runs (227 to 240 atoms): 327 to 355 s each on 16 vCPUs (Intel Xeon).", "optB88-vdW single point in our DFT code, with a search for lower electronic states, 2 runs (227 to 240 atoms): 269 to 377 s each on 16 vCPUs (Intel Xeon).", "HSE06-D3(BJ) single point in our DFT code, with a search for lower electronic states, 2 runs (227 to 240 atoms): 1,762 to 2,657 s each on 16 vCPUs (Intel Xeon).", "a run of our DFT code that needed more memory, 3 runs (227 to 240 atoms): 702 to 2,162 s each on 16 vCPUs (AMD EPYC, Intel Xeon).", "ωB97M-V single point in our DFT code, with a search for lower electronic states, 2 runs (227 to 240 atoms): 2,702 to 2,902 s each on 32 vCPUs (AMD EPYC, Intel Xeon).", "rev-vdW-DF2 single point of a molecule in our DFT code, with a search for lower electronic states, 2 runs (2 to 15 atoms): 10 to 68 s each on 8 vCPUs (AMD EPYC, Intel Xeon).", "optB88-vdW single point of a molecule in our DFT code, with a search for lower electronic states, 2 runs (2 to 15 atoms): 10 to 70 s each on 8 vCPUs (AMD EPYC, Intel Xeon).", "HSE06-D3(BJ) single point of a molecule in our DFT code, with a search for lower electronic states, 2 runs (2 to 15 atoms): 9 to 93 s each on 8 vCPUs (AMD EPYC, Intel Xeon).", "ωB97M-V single point of a molecule in our DFT code, with a search for lower electronic states, 2 runs (2 to 15 atoms): 25 to 223 s each on 8 vCPUs (AMD EPYC, Intel Xeon).", "rev-vdW-DF2 single points on 4 structures in our DFT code, with a search for lower electronic states (242 atoms): 967 s on 16 vCPUs (Intel Xeon).", "optB88-vdW single points on 4 structures in our DFT code, with a search for lower electronic states (242 atoms): 1,021 s on 16 vCPUs (Intel Xeon).", "HSE06-D3(BJ) single points on 4 structures in our DFT code, with a search for lower electronic states (242 atoms): 8,240 s on 16 vCPUs (Intel Xeon).", "ωB97M-V single points on 4 structures in our DFT code, with a search for lower electronic states (242 atoms): 5,643 s on 32 vCPUs (AMD EPYC).", "r²SCAN+rVV10 force constants by finite differences in our DFT code, 11 runs (227 to 242 atoms): 361 to 2,207 s each on 16 vCPUs (AMD EPYC, Intel Xeon).", "r²SCAN+rVV10 force constants by finite differences in our DFT code, 2 runs (2 to 15 atoms): 25 to 402 s each on 8 vCPUs (AMD EPYC)."]}